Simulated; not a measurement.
{"formula": "Ti3In", "space_group": "P6_3/mmc", "property": "pair of antisites", "of": {"defect": "In and Ti on each other's sites", "charge": 0}, "method": {"name": "r²SCAN supercell, relaxed in a fixed cell", "program": "dft", "known_error": "It wasn't checked against measurement; in seven tests a larger cell changed it by up to 0.34 eV, and may change it by more where the two atoms aren't neighbours or leave their sites."}, "notes": ["Those differ slightly, which adds to the error of any difference between the runs, and can by itself fail a check.", "The remaining notes are on the crystal's structure and ground state.", "A real form can lie above another if it is made at high pressure or temperature. DFT can also misrank two forms, as r²SCAN puts rutile above anatase, and hcp Co above bcc."], "caution": "The crystal's structure or ground state is in some doubt; see the notes after the results.", "structure": {"cell": {"a": 5.9, "c": 4.771}, "sites": [["Ti", "6h", 0.8345, 0.669, 0.25], ["In", "2c", "1/3", "2/3", 0.25]], "relaxed_in": "r²SCAN", "starting_structure": "a calculated one from the Materials Project"}, "values": {"energy_to_exchange_two_nearby_atoms_eV": null}, "ground_state": {"method": "r²SCAN", "program": "dft", "energy_above_hull_meV_per_atom": 20, "magnetic_order": "none"}, "notes_on_the_results": {"notes": ["Its energy isn't settled. It changes the moments of atoms over 5.1 Å away by up to 1.1 μB, so either its own holes or electrons have settled far from it, or the whole supercell has turned magnetic. In a supercell of 48 atoms that repeats every 9.5 Å, the calculation gave 0.19 eV for the exchange of In–Ti (2.94 Å). The cell's net moment changed by 3.48 μB. A lone swap's energy in this crystal may be very different, so nothing here counts as a value. A learned potential (PET-OMat) gave DFT its first guess.", "The remaining notes are on the crystal's structure and ground state.", "The crystal lies 20 meV per atom above another structure of this formula, one from the Materials Project in space group I4/mmm."]}, "run_times": {"this_property": ["The learned potential PET-OMat, relaxations of a supercell with an antisite pair (48 atoms, 2 defect positions): 27 s on 16 vCPUs (AMD EPYC).", "r²SCAN relaxation in a fixed cell, 5 runs (48 atoms, 3×3×3 k-mesh): from 61 s (5 steps) to 4.0 min (spin-polarised, 5 steps) on 16 vCPUs (AMD EPYC), summing to 9.6 min.", "r²SCAN single point, with its SCF unconverged, 3 runs (48 atoms, 3×3×3 k-mesh, spin-polarised): 16 to 20 min each on 16 vCPUs (AMD EPYC), summing to 53 min.", "r²SCAN single point, 3 runs (48 atoms, 3×3×3 k-mesh, spin-polarised): 25 to 55 min each on 32 vCPUs, summing to 1.9 h.", "r²SCAN single point, 2 runs (8 atoms): 9 s (162 k-points) and 20 s (1,296 k-points) on 4 vCPUs (AMD EPYC).", "r²SCAN single point (48 atoms, 6×6×6 k-mesh, spin-polarised): 5.9 min on 32 vCPUs (AMD EPYC).", "Together these used 82 vCPU-hours.", "Its runs, timed or not, include those on the perfect crystal."]}}